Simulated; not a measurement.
{"formula": "ZrMnCo2Ir2Al2", "space_group": "P-4m2", "property": "optical response and colour of a metal", "method": {"name": "r²SCAN", "program": "dft", "known_error": "In our tests on 21 metals, its reflectance near 633 nm missed the measured one by 4 percentage points in the median, but by 19 to 28 in copper, TiN and AuAl₂, and in an earlier test by 38 in VN."}, "notes": ["The spectrum is that of independent particles, without local fields or spin–orbit coupling. The free electrons' damping isn't calculated, but taken as 0.1 eV. The transitions between bands are smeared by 0.1 eV, and their lifetimes, which would smooth peaks and dips, are left out.", "A reflectance is a flat surface's at normal incidence, and the colour is that of its mirror reflection in daylight. They and ε are means over polarisations. The film is free-standing and has that mean ε, and the sunlight is AM1.5G. The sphere is far smaller than the wavelength, and a value for a range is a mean over photon energy.", "These are the figures of the magnetic order that is given, and can change much with that order. The plasma energy and colour can be far off if the moments are false.", "The lowest plasmon is taken as the first energy at which ε₁ rises through zero with an ε₂ under 2, or under 5 if that zero is sharp. The strongest peak of energy loss can lie far higher. Over 8 eV ε₁ often grazes zero, so the plasmon can be many eV wide, and another zero could have counted. Its energy hasn't been tested against measurement.", "The remaining notes are on the crystal's structure and ground state.", "r²SCAN puts the magnetic metals Cr, Fe and Co too low in energy beside many of their compounds, so one that has been made can seem unstable, most of all where that element is among its competing phases.", "r²SCAN can give a metal moments that are too large, or that the real one lacks, and can choose the wrong order."], "values": {"unscreened_plasma_energy_of_free_electrons_eV": 2.16, "least_unscreened_plasma_energy_over_polarisations_eV": 1.71, "polarisation_of_plasmon_and_onset": "across c", "lowest_plasmon_eV": 18.64, "interband_onset_eV": null, "reflectance_percent": {"450 nm": 48, "550 nm": 51, "633 nm": 48, "650 nm": 48}, "permittivity_at_633_nm": {"ε1": 16, "ε2": 20}, "interband_ε2": {"0.5 eV": 18, "0.75 eV": 17, "1 eV": 18, "1.25 eV": 20, "1.5 eV": 19, "2 eV": 21, "3 eV": 19, "5 eV": 11}, "colour_CIELAB": {"L*": 76, "a*": -2, "b*": 2, "C*": 3}, "sunlight_absorbed_by_an_opaque_piece_percent": 50, "daylight_through_a_10_nm_film_percent": 19, "width_of_hyperbolic_range_eV": 0.0, "absorption_of_a_small_sphere_in_water_um2_per_um3": {"400 to 700 nm": 8.7, "700 to 1350 nm": 3.5}, "mean_interband_ε2_from_800_to_2500_nm": 19}, "structure": {"cell": {"a": 4.247, "c": 6.157}, "sites": [["Zr", "1a", 0, 0, 0], ["Mn", "1c", 0.5, 0.5, 0.5], ["Co", "2g", 0, 0.5, 0.2665], ["Ir", "2g", 0, 0.5, 0.7381], ["Al", "1b", 0.5, 0.5, 0], ["Al", "1d", 0, 0, 0.5]], "relaxed_in": "r²SCAN", "starting_structure": "a calculated one from the Open Quantum Materials Database"}, "ground_state": {"method": "r²SCAN", "program": "dft", "energy_above_hull_meV_per_atom": 6, "magnetic_order": "ferromagnetic"}, "notes_on_the_results": {"notes": ["The free electrons' plasma energy is 2.16 eV (2.4 across c and 1.7 along c). The plasmon is given for light polarised across c, where the crystal conducts best. That polarisation's ε₁ first rises through zero at 0.45 eV, but with an ε₂ of 31 that is too damped to count as a plasmon. The lowest zero that is sharp, or has little loss, is the plasmon at 18.64 eV.", "Up to 8 eV, the mean ε₂ of the transitions between bands has local peaks of 23 at 2.2 eV and 23 at 3.4 eV. For light polarised across c, the ε₂ of the transitions between bands is already over 1 at 0.3 eV, the lowest energy that is looked at, so no onset is given. A clear window, in which it stays under 1 just above the plasmon, is looked for only where the plasmon lies under 5 eV.", "At 633 nm, depending on the polarisation, it reflects 45% across c and 55% along c, a contrast of 9 points by the unrounded values.", "The absorption of a small sphere of it in water has no strong, clear peak between 0.5 and 5 eV, but rises to 47 μm² per μm³ by 5 eV. The sphere's plasmon needs ε₁ near −3.5 and a small ε₂.", "From 4.50 eV to 4.86 eV, ε₁ is negative for one polarisation and positive for another, and that is the widest of several such stretches. But to count as hyperbolic it has to be larger in size than ε₂ in both, and no such range is 0.05 eV wide. Within that stretch it comes nearest at 4.66 eV, where ε is −0.97 + 11i across c and 0.93 + 11i along c."]}, "run_times": {"this_property": ["r²SCAN single point with independent-particle optics (8 atoms, 768 k-points, 384-point k-mesh for the optics, 122 bands, k·p interpolation between the k-points, spin-polarised): 2.4 min on 4 vCPUs (AMD EPYC)."]}}